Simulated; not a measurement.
{"formula": "Ba2CaMgAl2F14", "space_group": "C2/c", "property": "band gap under pressure", "method": {"name": "r²SCAN, from cells of slightly less and more volume with the shape and atoms relaxed, at 0 K", "program": "dft", "known_error": "In our tests of r²SCAN on nine mostly stiff crystals without moments, the gap's dE/d ln V was on average 1.0 eV from the measured one and its dE/dP 7 meV per GPa, though a soft crystal's error per GPa can be many times that."}, "notes": ["The remaining notes are on the crystal's structure and ground state.", "The gap of a halide in r²SCAN is typically 25 to 35% too narrow, by our tests."], "values": {"gap_slope_with_pressure_meV_per_GPa": 92.9, "gap_slope_with_log_volume_eV": -6.75, "least_direct_gap_slope_with_log_volume_eV": -6.75, "hydrostatic_bulk_modulus_GPa": 72.7}, "structure": {"cell": {"a": 13.57, "b": 5.198, "c": 14.58, "beta": 92.08}, "sites": [["Ba", "8f", 0.192, 0.4618, 0.1179], ["Ca", "4e", 0, 0.938, 0.25], ["Mg", "4a", 0, 0, 0], ["Al", "8f", 0.116, 0.4949, 0.3785], ["F", "8f", 0.0072, 0.4403, 0.6592], ["F", "8f", 0.0663, 0.0522, 0.1192], ["F", "8f", 0.0783, 0.3124, 0.4765], ["F", "8f", 0.1124, 0.2114, 0.9492], ["F", "8f", 0.1271, 0.218, 0.3063], ["F", "8f", 0.1587, 0.3017, 0.7847], ["F", "8f", 0.2406, 0.459, 0.422]], "relaxed_in": "r²SCAN", "starting_structure": "a measured one from the Crystallography Open Database"}, "ground_state": {"method": "r²SCAN", "program": "dft", "energy_above_hull_meV_per_atom": 0, "band_gap_eV": 8.43, "magnetic_order": "none"}, "notes_on_the_results": {"notes": ["With 2% less and more volume (steps of 0.02 in ln V), and the shape and atoms relaxed, the pressure changes by +1.53 and −1.37 GPa, which is a bulk modulus of 72.7 GPa. Each 1% of volume changes a by 0.38%, b by 0.30% and c by 0.32%, and the angles too.", "The r²SCAN gap changes by +137 meV when squeezed and by −133 meV when stretched, so dE/d ln V is −6.75 eV and dE/dP is 92.9 meV per GPa.", "The gap stays direct, so the least direct gap has nearly the same slope."]}, "run_times": {"this_property": ["r²SCAN relaxation in a fixed cell, 7 runs (40 atoms, 80 k-points): from 27 s (1 step) to 58 s (4 steps) on 16 vCPUs (AMD EPYC), summing to 5.1 min.", "r²SCAN single point with band energies, 3 runs (40 atoms, 24 k-points, bands at 36 k-points): 20 to 23 s each on 16 vCPUs (AMD EPYC), summing to 66 s.", "Together these used 99 vCPU-minutes."]}}